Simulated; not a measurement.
{"formula": "La2Ni3Sn5", "space_group": "Ibam", "property": "Mössbauer parameters", "of": {"nucleus": "119Sn"}, "method": {"name": "r²SCAN", "program": "dft", "known_error": "In our tests its isomer shifts missed 27 measured ones by 0.12 mm/s on average, and its splittings were typically a quarter off, and too large for tin(II)."}, "notes": ["The parameters are for atoms at rest. Velocities are for the γ ray of 23.87 keV. The splitting has the sign of eQVzz, for the excited level's tabulated quadrupole moment Q of −132 mb (Stone, IAEA, INDC(NDS)-0833, 2021). A site's number counts its element's sites in the structure's order.", "The isomer shift is against CaSnO₃ or SnO₂, from the density at the nucleus by a straight line that is fitted to the measured shifts of 27 sites. How well it ranks similar crystals hasn't been tested.", "Spin–orbit coupling is left out, which can move the gradients at and beside Sn. In our tests it moved some heavy elements' by next to nothing, and Bi's in Bi₂Se₃ by over half."], "values": {"sites": {"Sn1": {"isomer_shift_mm_per_s": 1.79, "quadrupole_splitting_mm_per_s": 0.55, "Vzz_1e21_V_per_m2": -6.28, "asymmetry": 0.56, "Vzz_axis": "along a"}, "Sn2": {"isomer_shift_mm_per_s": 1.9, "quadrupole_splitting_mm_per_s": 1.45, "Vzz_1e21_V_per_m2": -17.4, "asymmetry": 0.13, "Vzz_axis": "at 51° to its shortest bond (to Ni)"}, "Sn3": {"isomer_shift_mm_per_s": 1.89, "quadrupole_splitting_mm_per_s": 1.45, "Vzz_1e21_V_per_m2": -17.0, "asymmetry": 0.44, "Vzz_axis": "at 26° to its shortest bond (to Ni)"}}, "mean_isomer_shift_mm_per_s": 1.87}, "structure": {"cell": {"a": 10.528, "b": 12.787, "c": 6.447}, "sites": [["La", "8j", 0.2404, 0.3624, 0], ["Ni", "4a", 0, 0, 0.25], ["Ni", "8j", 0.1105, 0.6319, 0], ["Sn", "4b", 0.5, 0, 0.25], ["Sn", "8g", 0, 0.2424, 0.25], ["Sn", "8j", 0.1556, 0.0948, 0]], "relaxed_in": "r²SCAN", "starting_structure": "a calculated one from the Alexandria database"}, "ground_state": {"method": "r²SCAN", "program": "dft", "energy_above_hull_meV_per_atom": 34, "magnetic_order": "none"}, "notes_on_the_results": {"notes": ["By Löwdin's projections, Sn1's valence shell holds 1.43 s and 2.87 p electrons, of which the p orbital along the axis of Vzz holds 1.04 electrons, and the two across it 0.92 each on average; Sn2's valence shell holds 1.38 s and 2.82 p electrons, of which the p orbital along the axis of Vzz holds 1.07 electrons, and the two across it 0.87 each on average; Sn3's valence shell holds 1.41 s and 2.90 p electrons, of which the p orbital along the axis of Vzz holds 1.11 electrons, and the two across it 0.89 each on average. These counts move charge from anions to cations, so they compare only between sites with like neighbours, and to about 0.03 electron. In our tests such counts followed large changes of a gradient, but not always those of about 10%. In a few test crystals an s electron was worth about +3.6 mm/s of shift, and a p electron −0.4."]}, "run_times": {"this_property": ["r²SCAN single point with electric field gradients, 2 runs (20 atoms): 40 s (256 k-points) and 65 s (540 k-points) on 16 vCPUs (Intel Xeon).", "r²SCAN single point (20 atoms, 256 k-points): 79 s on 16 vCPUs (Intel Xeon).", "Together these used 49 vCPU-minutes."]}}